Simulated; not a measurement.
{"formula": "Ba3GeP4", "space_group": "Pnma", "property": "effective masses", "method": {"name": "r²SCAN+rVV10 without spin–orbit coupling or phonons, as the bare bands' conductivity masses, averaged over each edge's carriers at 300 K", "program": "The DFT code and BoltzTraP2 26.3.1", "known_error": "In our tests against HSE06 with spin–orbit coupling, r²SCAN's mean masses were 8% off for the electrons of 12 semiconductors and 13% off for the holes of nine, which were mostly too light."}, "notes": ["A carrier's mass is the harmonic mean over directions.", "The distance to the next band is the least at one k-point, among the states within 0.1 eV of the edge.", "Coordinates of k are in the reciprocal axes of the conventional cell."], "caution": "The crystal's structure or ground state is in some doubt; see the notes after the results.", "values": {"electron_mass_mₑ": 0.6, "electron_masses_by_direction_mₑ": {"along b": 0.25, "along a": 2.0, "along c": 2.6}, "electron_density_of_states_mass_mₑ": 1.7, "effective_density_of_conduction_states_at_300_K_per_cm3": 5.7e+19, "conduction_bottom_at": "near k = (0, 0, 0.4)", "distance_to_the_next_conduction_band_eV": 0.0, "hole_mass_mₑ": 0.72, "hole_masses_by_direction_mₑ": {"along b": 0.41, "along a": 0.95, "along c": 1.6}, "hole_density_of_states_mass_mₑ": 1.2, "effective_density_of_valence_states_at_300_K_per_cm3": 3.3e+19, "valence_top_at": "near k = (0.39, 0, 0)", "distance_to_the_next_valence_band_eV": 0.0}, "structure": {"cell": {"a": 8.4, "b": 10.746, "c": 9.874}, "sites": [["Ba", "4c", 0.1654, 0.25, 0.0894], ["Ba", "8d", 0.0387, 0.5465, 0.3133], ["Ge", "4c", 0.2733, 0.25, 0.5518], ["P", "4c", 0.0498, 0.25, 0.4169], ["P", "4c", 0.208, 0.25, 0.7749], ["P", "8d", 0.1193, 0.5428, 0.9734]], "relaxed_in": "r²SCAN+rVV10", "starting_structure": "a calculated one from the Alexandria database"}, "ground_state": {"method": "r²SCAN+rVV10", "program": "dft", "energy_above_hull_meV_per_atom": 37, "magnetic_order": "none"}, "notes_on_the_results": {"notes": ["The remaining notes are on the crystal's structure and ground state.", "At its size, the gap in r²SCAN+rVV10 is typically 20 to 40% too narrow, by our tests, and can be under half the real one."]}, "run_times": {"this_property": ["r²SCAN+rVV10 single point with band energies, 7 runs (32 atoms, 36 k-points): from 11 s (bands at 1 k-point) to 84 s (bands at 320 k-points) on 16 vCPUs (AMD EPYC), summing to 6.6 min.", "BoltzTraP2, band interpolation and Boltzmann transport (32 atoms, 10 bands, 615 irreducible k-points): 10 s on 4 vCPUs (AMD EPYC).", "Together these used 1.8 vCPU-hours."]}}